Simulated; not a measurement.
{"formula": "CdCON2H4Cl2", "space_group": "P-1", "property": "point defect", "of": {"defect": "N vacancy", "site": ["N", "2i", 0.2288, 0.8386, 0.4151]}, "method": {"name": "r²SCAN+rVV10 supercell at one k-point, searched from several starting structures in PBEsol, corrected for its size, and set against HSE06's band edges", "program": "VASP 6.6.1, with our DFT code for the band edges and the permittivity, and pydefect 0.10.1 for the correction", "known_error": "Seven anion vacancies' levels were 0.6 eV from measured ones on average; formation energies were 0.5 eV off for Schottky and Frenkel pairs, nearly all in halides, and a like calculation of neutral oxygen vacancies was 0.8 eV off."}, "notes": ["Charges from +3 to +1 were calculated, in a supercell of 88 atoms whose images lie 10.4 Å apart. There, at one mean-value k-point, away from Γ, VASP relaxed seven defect structures with PBEsol, and then, with r²SCAN+rVV10, the best at each charge that the defect held. A relaxation stops, often at its first step in the second functional, once it is predicted to gain under 4 meV more in the first or 8 meV in the second, and that gain is counted. One that runs out of steps may have up to 50 meV left. The size correction (after Kumagai and Oba) uses a static permittivity of 4.6 to 6.9 by axis.", "The remaining notes are on the crystal's structure and ground state.", "The gap in r²SCAN+rVV10 is typically 20 to 30% too narrow, by our tests."], "caution": "Some of these results are doubtful; see the notes after them.", "structure": {"cell": {"a": 3.739, "b": 8.072, "c": 9.648, "alpha": 76.63, "beta": 85.81, "gamma": 83.45}, "sites": [["Cd", "2i", 0.2633, 0.3823, 0.1828], ["C", "2i", 0.3221, 0.9713, 0.3135], ["O", "2i", 0.2145, 0.1228, 0.3245], ["N", "2i", 0.2288, 0.8386, 0.4151], ["N", "2i", 0.4802, 0.0613, 0.8011], ["H", "2i", 0.0828, 0.8579, 0.5041], ["H", "2i", 0.3343, 0.7182, 0.4134], ["H", "2i", 0.3727, 0.182, 0.801], ["H", "2i", 0.3698, 0.964, 0.8697], ["Cl", "2i", 0.19, 0.695, 0.9894], ["Cl", "2i", 0.2933, 0.5015, 0.6816]], "relaxed_in": "r²SCAN+rVV10", "starting_structure": "a measured one from the Crystallography Open Database"}, "values": {"host_band_gap_eV": 5.25, "stable_charges": [1, 0], "further_charges_may_be_stable": true, "transition_levels": [{"charges": "+1/0", "above_valence_band_eV": 3.66, "below_conduction_band_eV": 1.6, "kind": "electron localised at the defect"}], "formation_energy_with_fermi_level_at_valence_band_top_eV": {"+1": -0.97, "0": 2.69}, "formation_energy_with_fermi_level_in_mid_gap_eV": 1.66, "growth_for_these_energies": {"chemical_potentials_from_elements_at_0_K_eV": {"N": 0.0}, "in_equilibrium_with": ["the phases into which the crystal would decompose, in its place", "solid NH₄Cl from the Materials Project", "solid Cd(NH₃)₂Cl₂ from the Materials Project", "solid NH₄CdCl₃ from the Materials Project"]}, "unpaired_electrons": {"+1": 0, "0": 1}, "capture_of_a_carrier": {"charge_before": 0, "captures": "hole", "zero_phonon_line_eV": 3.66, "relaxation_energy_eV": 1.51, "mean_phonon_energy_meV": 37, "huang_rhys_factor": 40.5, "classical_barrier_to_nonradiative_capture_eV": 0.76, "emission_peak_if_radiative_eV": 2.15, "emission_width_at_300_K_eV": 0.71}}, "ground_state": {"method": "r²SCAN+rVV10", "program": "our DFT code", "energy_above_hull_meV_per_atom": 11, "magnetic_order": "none"}, "notes_on_the_results": {"notes": ["Aligned by the mean electrostatic potential, HSE06's valence-band top lies 0.66 eV below r²SCAN+rVV10's, and its conduction-band bottom 0.32 eV above r²SCAN+rVV10's, whose gap is 4.28 eV with the supercell's settings. Unless it is said below, a deep level stays put while those edges move, so its depth changes by that edge's shift.", "At the level (+1/0) the electron is localised on a single Cd (one with 5 Cl and 1 O neighbours). Its energy is taken from the orbital that it fills, in the distorted cell with that orbital empty, since r²SCAN would spread it out, and moves with the conduction-band bottom from r²SCAN to HSE06. It isn't known whether the defect can turn negative, since no starting structure put a second electron into the first one's distortion.", "At a charge of +1, one H atom nearby moves 1.7 Å away from the site, and then has 1 O at 1.05 Å, while one other H atom moves 1.1 Å towards the site. At a charge of 0 the defect has the localised electron. 54% of its orbital is on one Cd, with 34% in all on four Cl nearby. The Cd's bond to O, of 2.44 Å, lengthens by 0.47 Å, and its 5 bonds to Cl, of 2.57 to 2.74 Å, lengthen by between 0.11 and 0.34 Å. Another bond of 1.50 Å, between one H and one O, shortens by 0.39 Å.", "By these energies the crystal can't form from Cl₂, H₂, N₂ and O₂ at 1000 K and 1 bar (−1.20 eV for Cl, −0.71 eV for H, −1.03 eV for N and −1.10 eV for O), so, of the growths that its competing phases allow, the one that needs the least of those gases is taken, whether or not it is the best. These energies put the crystal 8 meV per atom above its competing phases of other formulas, which is within the functional's error, so it is taken as level with them, which narrows the chemical potentials' range or fixes them.", "At a charge of 0 the defect can capture a hole from the valence-band top, which frees 3.66 eV. The atoms then move, by 5.8 amu^½ Å in mass-weighted distance, and give 1.51 eV to phonons, so the emission peaks at 2.15 eV. Of that relaxation, 0.30 eV is the correction for the cell's size, mostly for the ions' polarisation beyond it. The motion and its forces are only those within the cell. By the forces that set off that motion, the phonons' mean energy is 37 meV, and so the Huang–Rhys factor is 41. That makes the band 0.56 eV wide at half its height in the cold, and 0.71 eV at 300 K. The two states' parabolas cross 0.76 eV up, which is the classical barrier to capture without light. Any error in HSE06's gap passes into these energies. Stiff modes rule the phonons' mean energy, so the Huang–Rhys factor is a lower bound. The hole is taken from its band's edge, though by this method it first traps itself in this crystal, by 0.77 eV, which would lower the zero-phonon line by as much. In our tests in GaN, this method's emission peaks were 0.15 to 0.9 eV too low.", "It didn't settle on every site, so a lower one may have been missed. No run was made at a negative charge, since the search stops where PBEsol shows no level of the defect's own for more electrons, so such a state isn't ruled out.", "With the Fermi level at the valence-band top, O on N's site and a distant vacancy of O together cost 2.0 eV less, so there this vacancy may turn into such a pair. By this method an electron also traps itself in the perfect crystal, by 0.65 eV, so no more than the rest of its depth binds it to the defect.", "With the Fermi level less than 0.97 eV above the valence-band top its energy is below zero, so it would form until it had pushed the Fermi level back.", "Only the nearest neighbours are listed, so longer bonds may be left out. HSE06 often makes so wide a gap too narrow, by a few tenths of an eV or, in the widest, by over 2 eV, so levels may lie further from one edge or both than is given, and one just inside the true gap may be missed. The edges' error also passes into the formation energies of charged states, and of those with a shallow or localised carrier."]}, "run_times": {"this_property": ["Our DFT code, r²SCAN single point (22 atoms, 36 k-points): 17 s on 4 vCPUs (AMD EPYC).", "Our DFT code, r²SCAN single point (22 atoms, 144 k-points): 12 s on 16 vCPUs (AMD EPYC).", "Our DFT code, r²SCAN single point with band energies, 2 runs (22 atoms, 36 k-points): 7 s (bands at 29 k-points) and 14 s (bands at 131 k-points) on 16 vCPUs (AMD EPYC).", "Our DFT code, HSE06 single point with band energies (22 atoms, 20 k-points, bands at 2 k-points): 46 s on 16 vCPUs (AMD EPYC).", "Our DFT code, r²SCAN single point with band energies (22 atoms, 96 k-points, bands at 4 k-points): 9 s on 16 vCPUs (AMD EPYC).", "Our DFT code, r²SCAN DFPT Γ-point phonons, permittivity and Born charges with their ground state (22 atoms, 36 k-points, further k-points of its own for the field's response): 41 s on 16 vCPUs (AMD EPYC).", "pydefect, finite-size charge corrections, 20 runs: 2 to 5 s each on 4 vCPUs, summing to 64 s.", "Its runs, timed or not, include those on the perfect crystal, and any on an element, but not those behind its hull of competing phases."]}}